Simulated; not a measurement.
{"formula": "RbCu2Br3", "space_group": "Cmcm", "property": "Bader charges", "method": {"name": "r²SCAN+rVV10, with Bader's analysis of the density", "program": "our DFT code", "known_error": "In our tests on over 100 crystals, our DFT code's and VASP's mean charges of an element differed by 0.01 e in the median, and by about 0.3 e at most, in perchlorates, where our DFT code's match a calculation with all the electrons."}, "notes": ["A Bader charge is not an oxidation state: in a salt it's usually smaller, and in an alloy it also counts how the atoms share the space.", "Our own script averages the atoms' charges, and gives any maximum of the density on a bond between two like atoms of a non-metal or metalloid to those atoms.", "The remaining notes are on the crystal's structure and ground state.", "r²SCAN binds monovalent Cu in halides too weakly against divalent Cu and the metal, by 0.3 to 0.5 eV for each Cu atom in our tests against measurement. So it makes the real CuCl, CuBr and CuI unstable, and halides with less Cu too stable.", "r²SCAN+rVV10 puts Cu's and Ag's filled d levels too high, so such a compound's gap is typically 1 to 2 eV too narrow, and can close."], "values": {"mean_charges_e": {"Rb": 0.86, "Cu": 0.48, "Br": -0.61}, "mean_basin_volumes_Å3": {"Rb": 28.2, "Cu": 14.5, "Br": 34.5}}, "structure": {"cell": {"a": 10.051, "b": 12.448, "c": 5.197}, "sites": [["Rb", "4c", 0, 0.1964, 0.25], ["Cu", "8e", 0.3294, 0, 0], ["Br", "4c", 0, 0.6115, 0.25], ["Br", "8g", 0.2089, 0.8691, 0.25]], "relaxed_in": "r²SCAN+rVV10", "starting_structure": "a calculated one from the Materials Project"}, "ground_state": {"method": "r²SCAN+rVV10", "program": "our DFT code", "energy_above_hull_meV_per_atom": 5, "magnetic_order": "none"}, "run_times": {"this_property": ["Our DFT code, r²SCAN+rVV10 single point with Bader charges (12 atoms, 120 k-points): 31 s on 4 vCPUs (AMD EPYC)."]}}